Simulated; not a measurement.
{"formula": "AgCrF7", "space_group": "Pnma", "property": "refractive index and optical absorption", "method": {"name": "r²SCAN by independent particles, moved to HSE06's gap, without excitons, local fields, phonons or spin–orbit coupling", "program": "dft", "known_error": "We have no test on magnets, and in our tests on 54 other crystals with direct gaps over 1.2 eV, it missed the refractive index measured below the gap by 3% on average."}, "notes": ["The onsets share the error of HSE06's gap. In our tests on 44 magnetic insulators of 3d metals, HSE06 missed the measured gap, mostly an edge of absorption, by 0.7 eV on average, and was usually too wide.", "Coordinates of k are in the reciprocal axes of the conventional cell.", "The remaining notes are on the crystal's structure and ground state.", "r²SCAN can choose the wrong magnetic order, or give one to a crystal that really has none."], "caution": "Some of these results are doubtful; see the notes after them.", "structure": {"cell": {"a": 7.7, "b": 6.898, "c": 9.876}, "sites": [["Ag", "4c", 0.1489, 0.25, 0.2419], ["Cr", "4c", 0.3062, 0.25, 0.5624], ["F", "4c", 0.1066, 0.25, 0.6357], ["F", "4c", 0.4019, 0.25, 0.1865], ["F", "4c", 0.5144, 0.25, 0.4898], ["F", "8d", 0.1199, 0.5667, 0.1784], ["F", "8d", 0.2418, 0.0711, 0.4425]], "relaxed_in": "r²SCAN", "starting_structure": "a guess, made by putting other elements into another crystal's structure, and relaxing or resizing it with learned potentials"}, "values": {"refractive_index_at_long_wavelengths": 1.96, "electronic_permittivity": 3.84, "refractive_index_at_589_nm": 2.25, "refractive_index_at_589_nm_by_polarisation": {"along a": 2.64, "along b": 1.94, "along c": 2.12}, "birefringence_at_long_wavelengths": 0.436, "birefringence_at_589_nm": 0.698, "abbe_number": null, "onset_of_direct_absorption_at_1_per_μm_eV": 2.39, "onset_above_band_gap_eV": 0.03, "onset_of_direct_absorption_at_10_per_μm_eV": 2.42, "direct_absorption_at_589_nm_per_μm": 0, "efficiency_of_an_ideal_solar_cell_0.5_μm_thick_by_direct_absorption_percent": 14.4}, "ground_state": {"method": "r²SCAN", "program": "dft", "energy_above_hull_meV_per_atom": 10, "magnetic_order": "antiferromagnetic"}, "notes_on_the_results": {"notes": ["Every transition is moved up by 1.71 eV, which makes the least direct gap 2.39 eV, as in HSE06. The band gap in HSE06 is 2.37 eV, and without phonons nothing is absorbed between the two.", "The transition across r²SCAN's least direct gap, at a point near k = (0.5, 0.17, 0), is weak: its Kane energy 2|p|²/m is 0.03 eV, as a mean over polarisations (0.00 along a, 0.00 along b and 0.10 along c). No transition at that point up to 3.0 eV higher has a mean Kane energy of 1 eV. But absorption is strong just above that gap, so the transition across the least direct gap doesn't describe the edge.", "The polarisations' onsets lie close together: their spread, from where one reaches 1 per μm to where all do, is 0.03 eV.", "Up to 9 eV, the mean ε₂, smoothed by 0.1 eV, has 6 peaks, of which the lowest in energy and the most prominent are 7.1 at 3.0 eV, 2.1 at 3.9 eV, 3.7 at 5.4 eV and 2.0 at 8.5 eV.", "The mean index rises by 0.4169 from 656 to 486 nm, for an Abbe number of 3.0, which doesn't count, since the crystal absorbs at or near those wavelengths.", "Sunlight (AM1.5G) offers 8.0 mA/cm² above the band gap of 2.37 eV, of which a film 500 nm thick on a mirror, with no reflection at its front, absorbs 7.6. With only the radiative loss of a perfect absorber with that gap, a film's efficiency would be 14.4%. That is as uncertain as the absorption near the edge.", "The shift exceeds the gap that it corrects, so the strength of the absorption near the edge is uncertain. Where that absorption is strong, the index is uncertain too, even at long wavelengths. In a magnet one shift for all transitions is crude, and those within an ion's own shell, which colour many such crystals, are missing.", "The remaining notes are on the crystal's structure and ground state.", "Without a U, the gap in r²SCAN of a compound with moments on an open d shell can be several times too narrow."]}, "run_times": {"this_property": ["HSE06 single point with band energies (36 atoms, 3×3×3 k-mesh, bands at 9 k-points, spin-polarised): 1.9 min on 32 vCPUs (AMD EPYC).", "r²SCAN single point with independent-particle optics (36 atoms, 72 k-points, 36-point k-mesh for the optics, 295 bands, k·p interpolation between the k-points, spin-polarised): 2.2 min on 16 vCPUs (AMD EPYC).", "r²SCAN single point with independent-particle optics (36 atoms, 72 k-points, 1 k-point for the optics, 67 empty bands, spin-polarised): 2.2 min on 16 vCPUs (AMD EPYC).", "Together these used 2.2 vCPU-hours."]}}